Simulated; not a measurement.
{"formula": "Hf2CoSn2", "space_group": "C2/m", "property": "orbital make-up of the electronic states", "method": {"name": "r²SCAN, with Löwdin's projections of the states", "program": "our DFT code", "known_error": "In our tests on 61 crystals, our DFT code and VASP agreed within 0.05 eV on a centre and 1 point on a share nine times in ten, but another choice of orbitals often changes a share by 10 to 60% of itself, and typically moves a centre by 0.1 eV, or by 0.3 for an early metal's d and 0.7 for a metal's p."}, "notes": ["Our DFT code projects the states on free atoms' orbitals, made orthogonal by Löwdin's method, and our own script averages over energy, so counts and shares are approximate.", "A shell's centre is the mean energy of the middle 80% of its filled states, over all its element's atoms, and its marks are the means around their 10% and 90% points. Its count includes its share of the bonds, so a formally empty shell has one too.", "Energies are from the Fermi level, and states are counted down to −12 eV, or −17 for Hf 5d, Sn 5s and Sn 5p. A shell may have gaps between its marks, so its centre is a mean and needn't be a level. Weight in a distant band can pull a mark far out, and the centre too.", "Densities of states are of both spins, and are converged to about 5%, except beside narrow peaks and in dips. Those at the Fermi level are averaged over about 0.1 eV, so beside a steep edge they take in its tail.", "The rest of the states lies in shells that aren't named, such as most elements' outer s, or in no orbital, as between the atoms. Most metals' empty p shells aren't projected on, so their neighbours' counts and shares take in part of that weight.", "These states are calculated without spin–orbit coupling, which would split Hf 5d and Sn 5p.", "The remaining notes are on the crystal's structure and ground state.", "r²SCAN puts the magnetic metals Cr, Fe and Co too low in energy beside many of their compounds, so one that has been made can seem unstable, most of all where that element is among its competing phases.", "r²SCAN can give a metal moments that are too large, or that the real one lacks, and can choose the wrong order."], "values": {"filled_shells": {"Hf 5d": {"electrons_per_atom": 3.1, "centre_eV": -2.23, "lower_mark_eV": -6.1, "upper_mark_eV": -0.4}, "Co 3d": {"electrons_per_atom": 7.9, "centre_eV": -1.99, "lower_mark_eV": -3.4, "upper_mark_eV": -0.7}, "Sn 5s": {"electrons_per_atom": 1.3, "centre_eV": -8.22, "lower_mark_eV": -10.3, "upper_mark_eV": -3.9}, "Sn 5p": {"electrons_per_atom": 3.0, "centre_eV": -3.39, "lower_mark_eV": -6.7, "upper_mark_eV": -1.1}}, "states_at_the_fermi_level_per_eV_per_atom": 0.49, "mean_states_per_eV_per_atom_in_ranges_from_the_fermi_level": {"−1.5 to 0 eV": 0.79, "−0.3 to 0 eV": 0.59, "0 to 0.3 eV": 0.43, "0 to 1.5 eV": 0.56}, "shares_at_the_fermi_level_percent": {"Hf 5d": 50, "Co 3d": 29, "Sn 5p": 14, "Sn 5s": 1, "the rest": 6}, "states_at_the_fermi_level_per_eV_per_atom_of_its_element": {"Hf 5d": 0.62, "Co 3d": 0.71, "Sn 5s": 0.016, "Sn 5p": 0.17}}, "structure": {"cell": {"a": 10.303, "b": 4.032, "c": 10.542, "beta": 116.36}, "sites": [["Hf", "4i", 0.0207, 0, 0.1769], ["Hf", "4i", 0.1795, 0, 0.6349], ["Co", "4i", 0.2951, 0, 0.1892], ["Sn", "4i", 0.341, 0, 0.9544], ["Sn", "4i", 0.4462, 0, 0.6085]], "relaxed_in": "r²SCAN", "starting_structure": "a calculated one from the Alexandria database"}, "ground_state": {"method": "r²SCAN", "program": "our DFT code", "energy_above_hull_meV_per_atom": 91, "magnetic_order": "antiferromagnetic"}, "notes_on_the_results": {"notes": ["Within 1.5 eV of the Fermi level the density of states, per eV and atom and averaged over about 0.1 eV, is highest (1.27) at the lower end of that range. Within 1.5 eV of the Fermi level it is lowest (0.42) at +0.15 eV."]}, "run_times": {"this_property": ["Our DFT code, r²SCAN single point with density of states (20 atoms, 140 k-points, 819-point k-mesh for the density of states, spin-polarised): 18 min on 16 vCPUs (Intel Xeon)."]}}